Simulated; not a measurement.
{"formula": "MgIn4Sn", "space_group": "P-6m2", "property": "optical response and colour of a metal", "method": {"name": "r²SCAN", "program": "dft", "known_error": "In our tests on 21 metals, its reflectance near 633 nm missed the measured one by 4 percentage points in the median, but by 19 to 28 in copper, TiN and AuAl₂, and in an earlier test by 38 in VN."}, "notes": ["The spectrum is that of independent particles, without local fields or spin–orbit coupling. The free electrons' damping isn't calculated, but taken as 0.1 eV. The transitions between bands are smeared by 0.1 eV, and their lifetimes, which would smooth peaks and dips, are left out.", "A reflectance is a flat surface's at normal incidence, and the colour is that of its mirror reflection in daylight. They and ε are means over polarisations. The film is free-standing and has that mean ε, and the sunlight is AM1.5G. The sphere is far smaller than the wavelength, and a value for a range is a mean over photon energy.", "The lowest plasmon is taken as the first energy at which ε₁ rises through zero with an ε₂ under 2, or under 5 if that zero is sharp. The strongest peak of energy loss can lie far higher. Over 8 eV ε₁ often grazes zero, so the plasmon can be many eV wide, and another zero could have counted. Its energy hasn't been tested against measurement.", "The remaining notes are on the crystal's structure and ground state.", "r²SCAN puts grey tin, the reference for Sn, about 0.1 eV per atom too far below white tin, the metal (against the real difference in Mehl et al., arXiv:2010.07168). So a metal's formation energy can be about 0.1 eV too high for each Sn atom, as our fit to measured intermetallics also finds, with a wide scatter. That changes its energy above the hull only where elemental Sn is a competing phase."], "caution": "The crystal's structure or ground state is in some doubt; see the notes after the results.", "structure": {"cell": {"a": 3.349, "c": 15.763}, "sites": [["Mg", "1a", 0, 0, 0], ["In", "2g", 0, 0, 0.3257], ["In", "2h", "1/3", "2/3", 0.1562], ["Sn", "1d", "1/3", "2/3", 0.5]], "relaxed_in": "r²SCAN", "starting_structure": "a calculated one, made by putting other elements into a structure from the Materials Project or the Crystallography Open Database and relaxing it with the learned potential PET-OMat"}, "values": {"unscreened_plasma_energy_of_free_electrons_eV": 8.56, "polarisation_of_plasmon_and_onset": "none, as they are those of the mean ε", "lowest_plasmon_eV": 11.49, "interband_onset_eV": null, "reflectance_percent": {"450 nm": 91, "550 nm": 91, "633 nm": 90, "650 nm": 90}, "permittivity_at_633_nm": {"ε1": -43, "ε2": 16}, "interband_ε2": {"0.5 eV": 240, "0.75 eV": 111, "1 eV": 58, "1.25 eV": 39, "1.5 eV": 26, "2 eV": 13, "3 eV": 3.8, "5 eV": 0.95}, "plasmonic_quality_−ε1/ε2_at_633_nm": 2.8, "colour_CIELAB": {"L*": 96, "a*": 0, "b*": 0, "C*": 0}, "sunlight_absorbed_by_an_opaque_piece_percent": 9, "daylight_through_a_10_nm_film_percent": 14, "width_of_hyperbolic_range_eV": 0.0, "absorption_of_a_small_sphere_in_water_um2_per_um3": {"400 to 700 nm": 3.2, "700 to 1350 nm": 0.84}, "mean_interband_ε2_from_800_to_2500_nm": 79}, "ground_state": {"method": "r²SCAN", "program": "dft", "energy_above_hull_meV_per_atom": 108, "magnetic_order": "none"}, "notes_on_the_results": {"notes": ["With the transitions between bands, the lowest plasmon lies at 11.49 eV, where the mean ε₁ rises through zero and ε₂, with the free electrons' part, is 0.09.", "The mean ε₂ of the transitions between bands is already over 1 at 0.3 eV, the lowest energy that is looked at, so no onset is given. A clear window, in which it stays under 1 just above the plasmon, is looked for only where the plasmon lies under 5 eV.", "The absorption of a small sphere of it in water has no strong, clear peak between 0.5 and 5 eV, but rises to 78 μm² per μm³ by 5 eV. The sphere's plasmon needs ε₁ near −3.5 and a small ε₂.", "The remaining notes are on the crystal's structure and ground state.", "Another structure of this formula, one from Alexandria in space group C2/c, lies 37 meV per atom below the crystal."]}, "run_times": {"this_property": ["r²SCAN single point with independent-particle optics (6 atoms, 507 k-points, 84 bands, k·p interpolation between the k-points): 64 s on 4 vCPUs (AMD EPYC)."]}}